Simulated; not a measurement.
{"property": "XPS core-level shifts at a defect", "host": "β-Ga₂O₃", "formula": "Ga2O3", "space_group": "C2/m", "defect": "C on a site of O next to F on a site of O", "symbol": "C_O–F_O(+1)", "charge": 1, "series": ["Core-level shifts of C in β-Ga₂O₃", "Core-level shifts of F in β-Ga₂O₃", "Core-level shifts of the host's atoms around a guest on a site of O next to F on a site of O in β-Ga₂O₃"], "method": "Every value is calculated by DFT, and not measured, in the plane-wave PAW program VASP 6.6.1. The cell has 170 sites, on a lattice from r²SCAN in our DFT code, with one mean-value k-point, a cutoff of 410 eV, a finer grid for the density than usual and the PAW files C, F, Ga_d_GW and O. The start is the lowest state of this charge in an earlier search of many sites, shapes and spins, in r²SCAN and HSE06. Its relaxation is in the meta-GGA r²SCAN, as a closed shell. That state's bonds, charges and core levels are used to choose at most three atoms, within 5.5 Å of the defect. On that structure, r²SCAN, the screened hybrid HSE06 and the GGA PBEsol give each one's binding energy as the difference of two total energies (ΔSCF), without and with a whole core hole. Its electron leaves the cell, the valence electrons relax, and the atoms and the other core electrons are held. The hole has no spin, and there is no spin–orbit coupling. Such an energy holds a constant of the PAW file, so only its shift is given, from a reference in the same supercell. Our own code aligns each cell with the perfect one by its far atoms' core levels, and takes out the potential of a charged defect's images, as Kumagai and Oba's point charges (Phys. Rev. B 89, 195205) in the crystal's calculated static permittivity. Bader charges are from critic2, with the smooth valence density summed in the whole density's basins, so they can differ from all-electron ones. The warm-ups start from neutral atoms' density, which in a charged cell draws a harmless warning from VASP's mixer (BRMIX).", "definitions": "A positive shift is to a higher binding energy. It's that between two peaks of one sample, with one Fermi level, in the limit of few defects. A defect that moves the Fermi level also moves all the peaks together, which isn't counted. A charged defect's own potential is counted, with no screening by free carriers or by a nearby defect of the other sign. The initial-state part is from the Kohn–Sham core level in the ground state, and the screening part is the rest, which is negative where the electrons screen the hole better than at the reference. The final state is the one that an SCF with a closed shell reached, and there are no satellites, widths or intensities. Few atoms lie beside a dilute defect, so a shift doesn't show that its peak could be seen. A small v is a vacancy.", "lab_check": "This method missed its lab check, whose mark was a mean miss of 25%. On 36 shifts of a host's atom with one or two known bonds changed, r²SCAN's mean miss was 0.63 eV, or 56% of the measured shifts' mean size (59% in HSE06 and 52% in PBEsol). Of the 34 that were measured at 0.3 eV or more, it gave 33 the right sign and 1 almost no shift, but it gave the smaller shift of Si–H in silicon the wrong sign. All are lines of O, C, Si, Ge or As, so no metal's line was checked, and none was measured at a lone defect in a bulk crystal. They are of the same bond at a surface, at an interface or in a film, where its strain, screening and charge differ. Our shift was too large in 13 of the 14 where our defect was charged (mostly O–H), and too small in 15 of the 22 where it was neutral. On 6 shifts between two forms of a guest, mostly in heavily doped or implanted samples, r²SCAN's mean miss was 2.55 eV (89%), with every sign right. Most of that miss is from two shifts in SiO₂ between forms of opposite charge, which it made about 2.5 times too large.", "known_error": "In our tests in r²SCAN, a cell about twice as large moved 35 shifts at 16 charged defects by a mean 0.02 eV (1.5% of their mean size) and at most 0.08, and 12 shifts at 6 neutral ones by a mean 0.04 eV (6%) and at most 0.15, at a deep defect in silicon. A cutoff of 600 eV with harder PAW files for the light elements moved 20 shifts by a mean 0.01 eV (0.7%). Like atoms' core levels in the perfect cells differ by up to 0.04 eV, and mostly by under 0.01, so a shift of under 0.1 eV means little. Searching 61 defects again, with three times the random moves, found a lower state at 7 of their 183 stable charges (4%).", "lines": [{"line": "C 1s", "atom": "C1", "which": "the defect's own C", "neighbours_in_r²SCAN": "1 O at 1.62 Å and 3 Ga at 1.93 to 1.95 Å", "Bader_charge_in_r²SCAN_e": -0.77, "against": "the line of C_i(+4) in the same crystal", "note": "With the hole in the reference the lowest empty level lies only 0.03 eV in r²SCAN above the highest filled one, at this k-point, and the far atoms feel only part of the charge that they do of a hole in the perfect crystal (50% in r²SCAN). So some charge may have fallen towards that hole, or another final state may lie close by, and this shift is less sure.", "shift_eV": {"r²SCAN": -7.81, "HSE06": -8.24}, "no_value": {"PBEsol": "Its reference gave no value. With the core hole, the far atoms feel about half of the usual charge or less, by a rough test of ours. So unless a filled defect level is only polarised, the valence band may have given the defect much of an electron, leaving a hole spread over the cell, whose energy this cell can't give."}, "agreement_between_methods": "The two methods agree on the sign. They span 0.43 eV, or 5% of their mean size.", "parts_in_r²SCAN_eV": {"initial_state": -6.91, "screening": -0.9}, "alignment_and_images_included_in_r²SCAN_eV": -0.91, "reference_sites_in_r²SCAN": [{"neighbours": "3 O at 1.29 to 1.30 Å", "Bader_charge_e": 2.3}]}, {"line": "F 1s", "atom": "F2", "which": "the defect's own F", "neighbours_in_r²SCAN": "3 Ga at 1.91 to 2.26 Å", "Bader_charge_in_r²SCAN_e": -0.79, "against": "the line of F_O(+1) in the same crystal", "shift_eV": {"r²SCAN": -0.19, "HSE06": -0.18, "PBEsol": -0.18}, "agreement_between_methods": "The three methods agree on the sign. They span 0.01 eV, or 5% of their mean size.", "parts_in_r²SCAN_eV": {"initial_state": -0.15, "screening": -0.04}, "alignment_and_images_included_in_r²SCAN_eV": 0.01, "reference_sites_in_r²SCAN": [{"neighbours": "3 Ga at 1.93 to 2.18 Å", "Bader_charge_e": -0.79}]}, {"line": "Ga 2p", "atom": "Ga7", "which": "the Ga whose bonds the defect changes most, or one of several such, which is on or near a site of its own, 2.0 Å from the nearest part of the defect", "neighbours_in_r²SCAN": "4 O at 1.93 to 2.24 Å, 1 C at 1.95 Å and 1 F at 2.26 Å", "Bader_charge_in_r²SCAN_e": 1.79, "against": "the line of Ga on the same kind of site in the perfect crystal", "shift_eV": {"r²SCAN": 0.26, "HSE06": 0.25, "PBEsol": 0.25}, "shift_from_the_mean_line_of_all_its_sites_eV": {"r²SCAN": 0.22, "HSE06": 0.21, "PBEsol": 0.19}, "agreement_between_methods": "The three methods agree on the sign. They span 0.01 eV, or 4% of their mean size.", "parts_in_r²SCAN_eV": {"initial_state": 0.51, "screening": -0.25}, "alignment_and_images_included_in_r²SCAN_eV": 0.3, "reference_sites_in_r²SCAN": [{"share": 0.5, "neighbours": "4 O at 1.84 to 1.87 Å", "Bader_charge_e": 1.91, "shift_from_the_mean_eV": 0.04}, {"is_this_atom's": true, "share": 0.5, "neighbours": "6 O at 1.94 to 2.08 Å", "Bader_charge_e": 2.0, "shift_from_the_mean_eV": -0.04}]}], "structure_in_r²SCAN": {"shape": "One C lies 0.57 Å from a 3-fold site of O, with 1 O at 1.62 Å and 3 Ga at 1.93 to 1.95 Å. One F lies on a 3-fold site of O, with 3 Ga at 1.91 to 2.26 Å. Those two atoms are 3.20 Å apart. The site of O that holds C is of kind 2 of 3, which has 3 Ga at 1.84 to 1.94 Å in the perfect crystal. The site of O that holds F is of kind 3 of 3, which has 3 Ga at 1.84 to 1.94 Å in the perfect crystal.", "largest_force_eV_per_Å": 0.04, "triplet_above_the_closed_shell_at_this_structure_and_k_point_eV": 3.19, "nearest_and_most_shifted_atoms": {"columns": "atom, x, y and z (Å from the defect's middle), Bader charge (e), and initial-state shift (eV; C 1s, F 1s, Ga 2p and O 1s) from its own site in the perfect crystal, or for one of the defect's own atoms from its reference", "rows": ["C1 -1.167 0.790 0.754 -0.77 -6.91", "F2 1.168 -0.790 -0.754 -0.79 -0.15", "O3 -1.519 0.785 2.333 -1.15 +2.43", "Ga4 0.610 -0.740 -2.585 +1.94 +0.91", "Ga5 -2.085 -0.719 -0.036 +1.71 +0.07", "Ga6 -2.090 2.309 -0.029 +1.71 +0.00", "Ga7 0.775 0.946 0.632 +1.79 +0.51", "Ga8 0.753 -2.381 0.635 +2.01 +0.57", "O9 0.692 -0.877 1.924 -1.30 +0.25", "O10 0.697 2.438 1.990 -1.31 +0.31", "O11 -0.348 0.795 -2.542 -1.29 +0.68", "O12 -1.094 -2.293 0.149 -1.30 +0.23", "O13 2.626 0.754 1.164 -1.30 +0.43", "O14 2.670 -2.285 1.171 -1.30 +0.22", "O15 -0.342 -2.270 -2.690 -1.29 +0.51", "O16 -3.533 -0.777 1.196 -1.30 +0.13", "Ga17 -0.675 -0.788 3.160 +1.89 +0.77", "Ga18 -0.700 2.361 3.190 +1.90 +0.78", "Ga19 -3.723 0.785 2.516 +1.97 +0.55"]}, "references": {"C_i(+4)": "One C lies between the sites, with 3 O at 1.29 to 1.30 Å. Of the host's other atoms, these have drawn apart: Ga–O from 1.94 to 2.81 Å and Ga–O from 1.94 to 2.80 Å.", "F_O(+1)": "One F lies on a 3-fold site of O, with 3 Ga at 1.93 to 2.18 Å. The site of O that holds F is of kind 3 of 3, which has 3 Ga at 1.84 to 1.94 Å in the perfect crystal."}, "primitive_cell_Å": ["0.0000 3.0398 0.0000", "-1.3888 0.0000 5.6410", "6.1283 -1.5199 0.0022"], "supercell_matrix": [[-2, -2, -1], [-4, 1, 0], [1, -1, -2]], "nearest_image_Å": 12.6}, "run_times": ["r²SCAN relaxation in VASP, with core levels and a triplet's single point, 3 runs (170 to 171 atoms): 1,823 to 2,735 s each on 16 vCPUs (AMD EPYC).", "r²SCAN relaxation of the perfect cell in VASP, with core levels (170 atoms): 1,010 s on 16 vCPUs (AMD EPYC).", "r²SCAN single point in VASP, and its Bader charges in critic2, 4 runs (170 to 171 atoms): 459 to 634 s each on 16 vCPUs (AMD EPYC, Intel Xeon).", "r²SCAN single points without a core hole and with each, in VASP, from a semilocal warm-up, 5 runs (170 to 171 atoms): 901 to 2,468 s each on 16 vCPUs (AMD EPYC).", "HSE06 single point without a core hole, in VASP, from a semilocal warm-up, 4 runs (170 to 171 atoms): 1,818 to 4,096 s each on 16 vCPUs (AMD EPYC, Intel Xeon).", "HSE06 single point with a core hole, in VASP, from a semilocal warm-up, 10 runs (170 to 171 atoms): 2,048 to 4,410 s each on 16 vCPUs (AMD EPYC, Intel Xeon).", "PBEsol single points without a core hole and with each, in VASP, from a semilocal warm-up, 5 runs (170 to 171 atoms): 577 to 810 s each on 16 vCPUs (AMD EPYC, Intel Xeon).", "PBEsol single point without a core hole, in VASP, from a semilocal warm-up (170 atoms): 371 s on 16 vCPUs (AMD EPYC)."]}